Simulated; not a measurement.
{"formula": "Li2CoMn(PO4)2", "space_group": "P2_1/m", "property": "relaxed structure and formation energy", "method": {"name": "r²SCAN+U (U = 2.3 eV on Co and 1.7 eV on Mn)", "program": "dft", "known_error": "On oxides and halides with a U in our tests, it missed measured formation enthalpies by 0.03 eV per atom and volumes by 1% on average. Its competing phases and elements may have used any of our builds. Put on one zero, their energies agreed within 0.13 meV per atom in nine of ten, but about one magnetic run in fifty ended in another state."}, "notes": ["A learned potential took the relaxation's first steps, and DFT finished it. No distortion of lower symmetry was looked for, except any that an order of spins or orbitals brings, so the crystal may be unstable against one.", "The hull is built from a list of measured and predicted phases of these elements, in the same method. Most of those were relaxed by a learned potential and then loosely by DFT, which in a few left the potential's cell as it was.", "The energies of the metals with a U, and of O₂, F₂ and Cl₂, each have a shift that is fitted to measured formation enthalpies.", "A label such as Li1 counts that element's sites, in the structure's order.", "The formation energy is relative to bcc Li, Co's fitted energy, Mn's fitted energy, black P (measured enthalpies usually start from red P or else from white P, which lies higher) and O₂'s fitted energy.", "Our list of phases has no other structure of this formula, so none was compared.", "The relaxed crystal is itself among the listed phases, one from the Materials Project.", "In our tests on oxides, the gap in r²SCAN with a U missed measured ones by 0.5 eV on average, and was about as often too wide as too narrow.", "r²SCAN+U can choose the wrong magnetic order, or give one to a crystal that really has none."], "caution": "Some of these results are doubtful; see the notes after them.", "values": {"formation_energy_eV_per_atom": -2.405, "energy_above_hull_meV_per_atom": 2, "band_gap_eV": 3.17, "gap_is_direct": false, "least_direct_gap_eV": 3.2, "density_g_per_cm3": 3.61, "volume_Å3_per_atom": 10.45, "magnetic_order": "antiferromagnetic", "kind_of_order_is_decided_in_this_method": true, "net_moment_μB_per_formula_unit": 0.0, "dimensions_of_bonding": 3, "is_polar": false, "nearest_neighbours_Å": {"P–O": 1.52, "Co–O": 2.08, "Li–O": 2.08, "Mn–O": 2.12}, "neighbours": {"Li1 and Li2": "6 O at 2.08 to 2.22 Å [LiO₆ octahedron, angles 71 to 109°]", "Co": "6 O at 2.08 to 2.22 Å [CoO₆ octahedron, angles 67 to 118°]", "Mn": "6 O at 2.12 to 2.26 Å [MnO₆ octahedron, angles 66 to 115°]", "P1 and P2": "4 O at 1.52 to 1.56 Å", "O1 and O3": "1 P at 1.52 to 1.54 Å, 2 Li at 2.08 to 2.15 Å and 1 Mn at 2.15 to 2.22 Å", "O2 and O4": "1 P at 1.53 to 1.54 Å, 1 Co at 2.10 to 2.15 Å and 2 Li at 2.11 to 2.22 Å", "O5 and O6": "1 P at 1.56 Å, 1 Co at 2.08 to 2.22 Å, 1 Li at 2.15 Å and 1 Mn at 2.12 to 2.26 Å"}, "shortest_distances_of_other_pairs_Å": {"Li–Li": 3.01, "Li–Mn": 3.24, "Li–Co": 3.25, "Co–Mn": 3.83}, "lowest_mixture_of_other_formulas": [{"formula": "LiCoPO4", "space_group": "Pnma", "share_of_atoms": 0.5, "formation_energy_eV_per_atom": -2.282, "structure_is_from": "the Materials Project"}, {"formula": "LiMnPO4", "space_group": "Pnma", "share_of_atoms": 0.5, "formation_energy_eV_per_atom": -2.533, "structure_is_from": "the Materials Project"}], "energy_above_that_mixture_meV_per_atom": 2}, "structure": {"cell": {"a": 4.705, "b": 6.018, "c": 10.335, "beta": 90.03}, "sites": [["Li", "2a", 0, 0, 0], ["Li", "2d", 0.5, 0, 0.5], ["Co", "2e", 0.032, 0.25, 0.2787], ["Mn", "2e", 0.4787, 0.25, 0.7775], ["P", "2e", 0.5927, 0.25, 0.0954], ["P", "2e", 0.9199, 0.25, 0.5876], ["O", "2e", 0.2434, 0.25, 0.5909], ["O", "2e", 0.2684, 0.25, 0.1007], ["O", "2e", 0.7108, 0.25, 0.9563], ["O", "2e", 0.7938, 0.25, 0.4501], ["O", "4f", 0.2123, 0.5461, 0.3409], ["O", "4f", 0.271, 0.547, 0.8351]], "relaxed_in": "r²SCAN+U (U = 2.3 eV on Co and 1.7 eV on Mn)", "before_relaxation": {"source": "a calculated one from the Materials Project", "space_group": "P2_1/m", "cell": {"a": 4.777, "b": 6.085, "c": 10.442, "beta": 90}, "sites": [["Li", "2a", 0, 0, 0], ["Li", "2d", 0.5, 0, 0.5], ["Co", "2e", 0.0219, 0.25, 0.2817], ["Mn", "2e", 0.4797, 0.25, 0.7784], ["P", "2e", 0.5896, 0.25, 0.0971], ["P", "2e", 0.9193, 0.25, 0.5897], ["O", "2e", 0.2407, 0.25, 0.5923], ["O", "2e", 0.2676, 0.25, 0.1033], ["O", "2e", 0.7059, 0.25, 0.958], ["O", "2e", 0.7935, 0.25, 0.4521], ["O", "4f", 0.2131, 0.5463, 0.3394], ["O", "4f", 0.2718, 0.5479, 0.8339]]}}, "notes_on_the_results": {"notes": ["Through its 6 O, Li1 shares edges with 2 Li, 2 Co and 2 P, and corners with 4 Mn and 2 P. Through its 6 O, Li2 shares edges with 2 Li, 2 Mn and 2 P, and corners with 4 Co and 2 P. Through its 6 O, Co shares edges with 2 Li and 1 P, and corners with 4 Li, 4 Mn and 4 P. Through its 6 O, Mn shares edges with 2 Li and 1 P, and corners with 4 Li, 4 Co and 4 P. Through its 4 O, P1 shares edges with 2 Li and 1 Co, and corners with 2 Li, 1 Co and 3 Mn. Through its 4 O, P2 shares edges with 2 Li and 1 Mn, and corners with 2 Li, 3 Co and 1 Mn.", "Occupations of the d shells' natural orbitals, out of 1 for each spin, with U = 2.3 eV on Co and 1.7 eV on Mn: Co, majority 1.00 × 5 and minority 1.00 × 2, 0.10 × 2, 0.03; Mn, majority 1.00 × 3, 0.99 × 2 and minority 0.08 × 2, 0.03, 0.02 × 2.", "The electrons with a U may settle in several states, and this is the lowest that a search found in this cell.", "The band gap is indirect, from the zone-boundary point k = (0.5, 0, 0) to Γ. The least direct gap lies at the zone-boundary point k = (0.5, 0, 0). Here k is in the reciprocal axes of the conventional cell."]}, "run_times": {"relaxation_and_ground_state": ["The learned potential PET-OMat, first guess at the structure, which DFT may not use (28 atoms): 10 s on 4 vCPUs (Intel Xeon).", "r²SCAN+U single point, 36 runs (spin-polarised): from 7 s (28 atoms, 32 k-points, light settings) to 43 s (28 atoms, 120 k-points) on 16 vCPUs, summing to 9.2 min.", "r²SCAN+U single point, 2 runs (28 atoms, 16 k-points, spin-polarised, light settings): 30 to 34 s each on 4 vCPUs (Intel Xeon).", "r²SCAN+U search for the lowest filling of the orbitals, 2 runs (28 atoms, 12 k-points, spin-polarised, light settings): 48 s to 6.0 min each on 4 vCPUs (Intel Xeon).", "r²SCAN+U relaxation (28 atoms, 36 k-points, spin-polarised, 6 steps): 19 s on 16 vCPUs (Intel Xeon).", "r²SCAN+U single point with band energies, 2 runs (28 atoms, 120 k-points, spin-polarised): 32 s (bands at 10 k-points) and 56 s (bands at 94 k-points) on 16 vCPUs (Intel Xeon).", "Together these used 3.5 vCPU-hours."]}}